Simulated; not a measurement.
{"formula": "Ba3Te2O9", "space_group": "P6_3/mmc", "property": "point defect", "of": {"defect": "La on Ba's site", "site": ["Ba", "2c", "1/3", "2/3", 0.25]}, "method": {"name": "r²SCAN supercell at one k-point, searched from several starting structures in PBEsol, relaxed in VASP, given its energies by single points in our DFT code, corrected for its size, and set against HSE06's band edges", "program": "VASP 6.6.1 for the supercells' structures, with our DFT code for their energies, our DFT code for the band edges and the permittivity, and pydefect 0.10.1 for the correction", "known_error": "Twenty donors' levels were 0.15 eV from measured ones on average, but the seven deeper than 0.1 eV were 0.4 off and the worst 1.4; formation energies were 0.5 eV off for Schottky and Frenkel pairs, nearly all in halides, and a like calculation of neutral oxygen vacancies was 0.8 eV off. All those tests but the oxygen vacancies' had VASP's energies for the supercells, and not our DFT code's. The cells weren't relaxed again in our DFT code, which would usually change the energies only slightly."}, "notes": ["Where La has a partly filled d or f shell, its levels are less sure, since r²SCAN misplaces such a shell.", "The remaining notes are on the crystal's structure and ground state.", "The gap in r²SCAN is typically 20 to 30% too narrow, by our tests."], "caution": "Some of these results are doubtful; see the notes after them.", "values": {"host_band_gap_eV": 4.49, "stable_charges": null, "transition_levels": [{"charges": "+1/0", "above_valence_band_eV": null, "below_conduction_band_eV": null}, {"charges": "0/-1", "above_valence_band_eV": null, "below_conduction_band_eV": null}], "formation_energy_with_fermi_level_at_valence_band_top_eV": {"+1": -1.88, "0": null, "-1": 5.29}, "formation_energy_with_fermi_level_in_mid_gap_eV": 0.36, "growth_for_these_energies": {"favours_the_defect": "most", "chemical_potentials_from_elements_at_0_K_eV": {"La": -8.0, "Ba": -5.52}, "in_equilibrium_with": ["solid BaTeO₃ from the Materials Project", "solid La₂TeO₆ from the Materials Project"]}, "unpaired_electrons": {"+1": 0, "0": 1, "-1": 0}}, "structure": {"cell": {"a": 5.88, "c": 14.359}, "sites": [["Ba", "2c", "1/3", "2/3", 0.25], ["Ba", "4f", "1/3", "2/3", 0.5608], ["Te", "4e", 0, 0, 0.1495], ["O", "6h", 0.8572, 0.7144, 0.25], ["O", "12k", 0.1634, 0.3268, 0.0911]], "relaxed_in": "r²SCAN", "starting_structure": "a measured one from the Crystallography Open Database"}, "ground_state": {"method": "r²SCAN", "program": "our DFT code", "energy_above_hull_meV_per_atom": 0, "magnetic_order": "none"}, "notes_on_the_results": {"notes": ["Charges from +1 to −1 were calculated, in a supercell of 84 atoms whose images lie 10.2 Å apart. There, at one mean-value k-point, away from Γ, VASP relaxed ten defect structures with PBEsol, and then, with r²SCAN, the best at each charge that the defect held. A relaxation stops, often at its first step in the second functional, once it is predicted to gain under 4 meV more in the first or 8 meV in the second, and that gain is counted. One that runs out of steps may have up to 50 meV left. The size correction (after Kumagai and Oba) uses a static permittivity of 15.2 to 17.3 by axis. Of two sites it is on the one that is lowest at a charge of +1, by 0.52 eV in PBEsol. Its other charges were started only there, and on another site its levels may differ.", "Aligned by the mean electrostatic potential, HSE06's valence-band top lies 0.84 eV below r²SCAN's, and its conduction-band bottom 0.31 eV above r²SCAN's, whose gap is 3.34 eV with the supercell's settings. These values leave out spin–orbit coupling, which hardly changes the ground state's gap. Unless it is said below, a deep level stays put while those edges move, so its depth changes by that edge's shift.", "The formation energies and levels are from single points in our DFT code with r²SCAN, at the same k-point, on the structures that VASP relaxed: the perfect cell's and the defect's at charges of +1, 0 and −1, and also as the trapped electron distorts it. The elements' energies are our DFT code's too, as the chemical potentials are. The structures, the spins, the orbitals that decide which states count and the relaxation that follows a capture are VASP's. So are r²SCAN's own gap and band edges above.", "The charges' crossing (+1/−1) lies 3.59 eV above the valence-band top.", "At a charge of +1, it has 12 O at 2.71 to 2.85 Å, where Ba had 12 O at 2.86 to 2.95 Å. At a charge of −1, it has 12 O at 2.53 to 3.11 Å, where Ba had 12 O at 2.86 to 2.95 Å, and lies 0.3 Å off the site. At a charge of 0 the defect has the localised electron. 27% of its orbital is on one Te, with 66% in all on six O nearby. The Te's 6 bonds to O, of 1.86 to 2.06 Å, lengthen by between 0.04 and 0.28 Å.", "The following capture's numbers are only for information, and aren't settled, since the energy of one of its two charges isn't. At a charge of 0 the defect can capture a hole from the valence-band top, which frees 3.27 eV. The atoms then move, by 3.4 amu^½ Å in mass-weighted distance, and give 1.74 eV to phonons, so the emission peaks at 1.53 eV. Of that relaxation, 0.37 eV is the correction for the cell's size, mostly for the ions' polarisation beyond it. The motion and its forces are only those within the cell. By the forces that set off that motion, the phonons' mean energy is 55 meV, and so the Huang–Rhys factor is 32. That makes the band 0.73 eV wide at half its height in the cold, and 0.82 eV at 300 K. The two states' parabolas cross 0.34 eV up, which is the classical barrier to capture without light. Any error in HSE06's gap passes into these energies.", "At a charge of 0 the electron is loosely trapped. In our tests such ones came out up to 1.1 eV deeper than in HSE06, so that charge's energy and levels aren't settled.", "These numbers aren't settled, and are only for information. The charges that came out stable are +1, 0 and −1. With the Fermi level at the valence-band top, the formation energy came out at 1.39 eV at a charge of 0. A localised carrier's energy is from an orbital of the distorted cell without it, and moves with its band edge from r²SCAN to HSE06. Counted from the valence-band top, the runs put the level (+1/0) at 3.27 eV and the level (0/−1) at 3.90 eV.", "O₂ is taken as no richer than at 1000 K and 1 bar, and all else is at 0 K. With the Fermi level less than 1.88 eV above the valence-band top its energy is below zero, so it would form until it had pushed the Fermi level back.", "Only the nearest neighbours are listed, so longer bonds may be left out. HSE06 often makes so wide a gap too narrow, by a few tenths of an eV or, in the widest, by over 2 eV, so levels may lie further from one edge or both than is given, and one just inside the true gap may be missed. The edges' error also passes into the formation energies of charged states, and of those with a shallow or localised carrier."]}, "run_times": {"this_property": ["Our DFT code, HSE06 single point with band energies (28 atoms, 32 k-points, bands at 1 k-point): 1.8 min on 16 vCPUs (AMD EPYC).", "Our DFT code, r²SCAN single point with band energies, 2 runs (28 atoms, 50 k-points): 19 s (bands at 4 k-points) and 66 s (bands at 13 k-points) on 4 vCPUs.", "Our DFT code, r²SCAN DFPT Γ-point phonons, permittivity and Born charges with their ground state (28 atoms, 32 k-points, further k-points of its own for the field's response): 91 s on 16 vCPUs (AMD EPYC).", "pydefect, finite-size charge corrections, 15 runs: 2 to 4 s each on 4 vCPUs, summing to 34 s.", "Our DFT code, r²SCAN single point, 5 runs (84 atoms, 1 k-point): from 53 s to 2.7 min (spin-polarised) on 4 vCPUs (Intel Xeon), summing to 7.6 min.", "Its runs, timed or not, include those on the perfect crystal, and any on an element, but not those behind its hull of competing phases."]}}